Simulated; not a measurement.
{"formula": "La8Co2Rh3", "space_group": "C2/m", "property": "electric field gradients and quadrupole couplings", "method": {"name": "r²SCAN", "program": "dft", "known_error": "In our tests on 74 crystals, 83 quadrupole couplings of various elements lay typically 10% from the measured ones, and within 25% four times in five, though small ones can be far off."}, "notes": ["The gradients are for atoms at rest. Vzz is the tensor's principal value of largest size. A coupling is the size of eQVzz/h, for the isotope's tabulated quadrupole moment Q (Stone, IAEA, INDC(NDS)-0833, 2021). A site's number counts its element's sites in the structure's order.", "The remaining notes are on the crystal's structure and ground state.", "r²SCAN puts the magnetic metals Cr, Fe and Co too low in energy beside many of their compounds, so one that has been made can seem unstable, most of all where that element is among its competing phases."], "caution": "Some of these results are doubtful; see the notes after them.", "structure": {"cell": {"a": 12.901, "b": 8.327, "c": 7.077, "beta": 90.93}, "sites": [["La", "4i", 0.1137, 0, 0.3365], ["La", "4i", 0.386, 0, 0.6875], ["La", "8j", 0.1362, 0.2533, 0.8407], ["Co", "4i", 0.2287, 0, 0.987], ["Rh", "2a", 0, 0, 0], ["Rh", "4h", 0, 0.2628, 0.5]], "relaxed_in": "r²SCAN", "starting_structure": "a calculated one from the Alexandria database"}, "values": {"sites": {"La1": {"Vzz_1e21_V_per_m2": 5.54, "asymmetry": 0.01, "isotope": "139La", "quadrupole_coupling_size_MHz": 27.6, "highest_NQR_line_MHz": 5.92}, "La2": {"Vzz_1e21_V_per_m2": -6.98, "asymmetry": 0.5, "isotope": "139La", "quadrupole_coupling_size_MHz": 34.8, "highest_NQR_line_MHz": 7.26}, "La3": {"Vzz_1e21_V_per_m2": 7.68, "asymmetry": 0.79, "isotope": "139La", "quadrupole_coupling_size_MHz": 38.2, "highest_NQR_line_MHz": 7.65}, "Co": {"Vzz_1e21_V_per_m2": -4.42, "asymmetry": 0.97, "Vzz_axis": "at 71° to its shortest bond (to La)", "isotope": "59Co", "quadrupole_coupling_size_MHz": 44.9, "highest_NQR_line_MHz": 8.64}, "Rh1": {"Vzz_1e21_V_per_m2": -11.3, "asymmetry": 0.91}, "Rh2": {"Vzz_1e21_V_per_m2": -4.44, "asymmetry": 0.52}}}, "ground_state": {"method": "r²SCAN", "program": "dft", "energy_above_hull_meV_per_atom": 87, "magnetic_order": "none"}, "notes_on_the_results": {"notes": ["By Löwdin's projections, Co's d orbitals hold 8.01 electrons, and dxy + dx²−y² − (dxz + dyz)/2 − dz² is +0.05, with z along the axis of Vzz. These counts move charge from anions to cations, so they compare only between sites with like neighbours, and to about 0.03 electron. A positive imbalance makes Vzz more positive, but uneven p orbitals, which aren't counted, often outweigh it.", "At La1, La2, La3, Rh1 and Rh2, a coarser mesh of k-points may change the gradient by up to a quarter, or by 0.04 × 10²¹ V/m² where it is small.", "Where the asymmetry is near 1, Vzz's sign and axis say little."]}, "run_times": {"this_property": ["r²SCAN single point with electric field gradients, 2 runs (13 atoms): 30 s (240 k-points) and 73 s (504 k-points) on 16 vCPUs (Intel Xeon).", "r²SCAN single point (13 atoms, 240 k-points): 44 s on 16 vCPUs (Intel Xeon).", "Together these used 39 vCPU-minutes."]}}